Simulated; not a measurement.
{"formula": "K3Na3NiF8", "space_group": "R-3m", "property": "orbital make-up of the electronic states", "method": {"name": "r²SCAN+U (U = 2.4 eV on Ni), with Löwdin's projections of the states", "program": "our DFT code", "known_error": "In our tests on eleven compounds of Cr to Ni, VASP's U, which acts on other orbitals than our DFT code's, gave the d states 1 to 9 points more of the valence edge, in one made the lowest empty state another band's, and moved the d states' centre up by up to 0.4 eV and the anion's p down by up to 0.6 in the five where those were compared, while another choice of orbitals often changes a share by 10 to 60% of itself."}, "notes": ["Our DFT code projects the states on free atoms' orbitals, made orthogonal by Löwdin's method, and our own script averages over energy, so counts and shares are approximate.", "A shell's centre is the mean energy of the middle 80% of its filled states, over all its element's atoms, and its marks are the means around their 10% and 90% points. Its count includes its share of the bonds, so a formally empty shell has one too.", "What a shell has below the lowest energy that is counted, as in the 2s bands of N, O and F, is left out, so its count can be short.", "Energies are from the valence-band top, and states are counted down to −12 eV, or −17 for K 3p. A shell may have gaps between its marks, so its centre is a mean and needn't be a level. Weight in a distant band can pull a mark far out, and the centre too.", "The U lowers the filled states of the shell that it acts on and raises the empty ones, so these figures depend on its size.", "The shares of the highest filled and the lowest empty state are means over any states that are degenerate with them. Those within 0.3 eV can differ, since a flatter band nearby can outweigh that state.", "The rest of the states lies in shells that aren't named, such as most elements' outer s, or in no orbital, as between the atoms. Most metals' empty p shells aren't projected on, so their neighbours' counts and shares take in part of that weight.", "The remaining notes are on the crystal's structure and ground state.", "In our tests on five chlorides and bromides, the gap in r²SCAN with a U was up to 1.5 eV too narrow. We have tested no fluoride, whose gap may be several eV too narrow.", "r²SCAN+U can choose the wrong magnetic order, or give one to a crystal that really has none."], "caution": "The crystal's structure or ground state is in some doubt; see the notes after the results.", "structure": {"cell": {"a": 6.708, "c": 17.841}, "sites": [["K", "9d", 0.5, 0, 0.5], ["Na", "9e", 0.5, 0, 0], ["Ni", "3a", 0, 0, 0], ["F", "6c", 0, 0, 0.2627], ["F", "18h", 0.1463, 0.8537, 0.0631]], "relaxed_in": "r²SCAN+U (U = 2.4 eV on Ni)", "starting_structure": "a calculated one from the Alexandria database"}, "values": {"filled_shells": {"K 3p": {"electrons_per_atom": 6.0, "centre_eV": -10.99, "lower_mark_eV": -11.4, "upper_mark_eV": -10.8}, "Ni 3d": {"electrons_per_atom": 8.2, "centre_eV": -1.37, "lower_mark_eV": -4.0, "upper_mark_eV": 0.0}, "F 2p": {"electrons_per_atom": 5.8, "centre_eV": -1.98, "lower_mark_eV": -3.1, "upper_mark_eV": -1.2}}, "shares_within_0.3_eV_of_the_valence_band_top_percent": {"Ni 3d": 62, "F 2p": 37, "the rest": 1}, "shares_within_0.3_eV_of_the_conduction_band_bottom_percent": {"Ni 3d": 84, "F 2p": 8, "the rest": 7}, "shares_of_the_highest_filled_state_percent": {"Ni 3d": 76, "F 2p": 24}, "shares_of_the_lowest_empty_state_percent": {"Ni 3d": 82, "F 2p": 6, "the rest": 12}, "other_spins_edge_below_the_valence_band_top_eV": 0.08, "other_spins_edge_above_the_conduction_band_bottom_eV": 0.01, "top_and_bottom_have_opposite_spins": false}, "ground_state": {"method": "r²SCAN+U", "program": "our DFT code", "energy_above_hull_meV_per_atom": 50, "magnetic_order": "ferromagnetic", "kind_of_order_is_decided_in_this_method": false}, "notes_on_the_results": {"notes": ["The highest energy at which K 3p holds most of the states is −10.69 eV, and the next band begins 6.40 eV above that.", "The remaining notes are on the crystal's structure and ground state.", "The magnetic order is undecided, since the lowest states are too close to rank with confidence."]}, "run_times": {"this_property": ["Our DFT code, r²SCAN+U single point with density of states (15 atoms, 5×5×5 k-mesh, 10×10×10 k-mesh for the density of states, spin-polarised): 41 s on 16 vCPUs (Intel Xeon)."]}}